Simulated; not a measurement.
{"formula": "Ca3Ga2Sn2", "space_group": "C2/m", "property": "relaxed structure and formation energy", "method": {"name": "r²SCAN", "program": "dft", "known_error": "On alloys and other crystals with few anions or none in our tests, it missed measured formation enthalpies by 0.05 eV per atom and volumes by 1.5% on average. Its competing phases and elements may have used any of our builds. Put on one zero, their energies agreed within 0.13 meV per atom in nine of ten, but about one magnetic run in fifty ended in another state."}, "notes": ["A learned potential took the relaxation's first steps, and DFT finished it. No distortion of lower symmetry was looked for, except any that an order of spins or orbitals brings, so the crystal may be unstable against one.", "The values with spin–orbit coupling rest on a further run, with no atom moved. All the others leave it out.", "The hull is built from a list of measured and predicted phases of these elements, in the same method. Most of those were relaxed by a learned potential and then loosely by DFT, which in a few left the potential's cell as it was.", "The states at the Fermi level are averaged over about 0.1 eV.", "A label such as Ca1 counts that element's sites, in the structure's order.", "The formation energy is relative to fcc Ca, α-Ga and grey Sn.", "r²SCAN puts grey tin, the reference for Sn, about 0.1 eV per atom too far below white tin, the metal (against the real difference in Mehl et al., arXiv:2010.07168). So a metal's formation energy can be about 0.1 eV too high for each Sn atom, as our fit to measured intermetallics also finds, with a wide scatter. That changes its energy above the hull only where elemental Sn is a competing phase."], "values": {"formation_energy_eV_per_atom": -0.649, "energy_above_hull_meV_per_atom": 37, "cohesive_energy_eV_per_atom": 3.28, "band_gap_eV": 0.0, "states_at_fermi_level_per_eV_per_atom": 0.3, "unenhanced_sommerfeld_coefficient_mJ_per_K2_per_mol_of_atoms": 0.71, "density_g_per_cm3": 4.37, "volume_Å3_per_atom": 26.98, "magnetic_order": "none", "formation_energy_with_spin_orbit_eV_per_atom": -0.65, "band_gap_with_spin_orbit_eV": 0.0, "states_at_fermi_level_with_spin_orbit_per_eV_per_atom": 0.3, "dimensions_of_bonding": 3, "is_polar": false, "nearest_neighbours_Å": {"Ga–Ga": 2.51, "Ga–Sn": 2.68, "Ca–Ga": 3.07}, "neighbours": {"Ca1": "6 Ga (4 at 3.30 and 2 at 3.34 Å) and 4 Sn at 3.44 Å", "Ca2": "3 Ga (1 at 3.07 and 2 at 3.27 Å) and 5 Sn (1 at 3.23, 2 at 3.24 and 2 at 3.34 Å)", "Ga": "2 Ga at 2.51 Å, 1 Sn at 2.68 Å and 6 Ca at 3.07 to 3.34 Å", "Sn": "1 Ga at 2.68 Å, 1 Sn at 3.05 Å and 7 Ca at 3.23 to 3.44 Å"}, "shortest_distances_of_other_pairs_Å": {"Ca–Ca": 3.82}, "lowest_mixture_of_other_formulas": [{"formula": "CaSn", "space_group": "Cmcm", "share_of_atoms": 0.571, "formation_energy_eV_per_atom": -0.75, "structure_is_from": "the Materials Project"}, {"formula": "CaGa2", "space_group": "P6_3/mmc", "share_of_atoms": 0.429, "formation_energy_eV_per_atom": -0.601, "structure_is_from": "the Materials Project"}], "energy_above_that_mixture_meV_per_atom": 37}, "structure": {"cell": {"a": 11.476, "b": 4.407, "c": 8.22, "beta": 114.68}, "sites": [["Ca", "2a", 0, 0, 0], ["Ca", "4i", 0.1808, 0, 0.6435], ["Ga", "4i", 0.3052, 0, 0.0549], ["Sn", "4i", 0.4674, 0, 0.6617]], "relaxed_in": "r²SCAN", "before_relaxation": {"source": "a calculated one from the Alexandria database", "space_group": "C2/m", "cell": {"a": 11.515, "b": 4.448, "c": 8.217, "beta": 114.1}, "sites": [["Ca", "2a", 0, 0, 0], ["Ca", "4i", 0.1799, 0, 0.6434], ["Ga", "4i", 0.3062, 0, 0.0551], ["Sn", "4i", 0.4655, 0, 0.6619]]}}, "notes_on_the_results": {"notes": ["Another structure of this formula, one from OQMD in space group Immm, lies 27 meV per atom below the crystal. That structure has a formation energy of −0.676 eV per atom and 27.3 Å³ per atom, and is listed with 7 atoms in its primitive cell. On its own mesh of k-points, that structure's gap is zero in r²SCAN.", "No moments survive from a start with parallel spins."]}, "run_times": {"relaxation_and_ground_state": ["The learned potential PET-MAD, first guess at the structure, which DFT may not use (7 atoms): 12 s on 4 vCPUs (AMD EPYC).", "r²SCAN single point, 3 runs (7 atoms): from 6 s (192 k-points, light settings) to 19 s (54 k-points, spin-polarised) on 4 vCPUs, summing to 35 s.", "r²SCAN single point (7 atoms, 480 k-points): 14 s on 16 vCPUs (Intel Xeon).", "r²SCAN relaxation (7 atoms, 240 k-points, 6 steps): 11 s on 16 vCPUs (Intel Xeon).", "r²SCAN single point with band energies (7 atoms, 240 k-points, bands at 334 k-points): 11 s on 16 vCPUs (AMD EPYC).", "r²SCAN single point with density of states (7 atoms, 108 k-points, 864-point k-mesh for the density of states): 11 s on 16 vCPUs (Intel Xeon).", "r²SCAN+SOC single point with density of states (7 atoms, 108 k-points, 864-point k-mesh for the density of states): 39 s on 16 vCPUs (Intel Xeon).", "Together these used 26 vCPU-minutes."]}}